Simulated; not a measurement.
{"formula": "YV6Sn6", "space_group": "P6/mmm", "property": "surface energy and work function", "of": {"face": "(1 0 -1 1)", "termination": "2 Sn, with 3 V at 0.34 Å beneath it as cut"}, "method": {"name": "r²SCAN on a slab", "program": "dft", "known_error": "In our r²SCAN tests, work functions were 0.2 eV too low on average and up to 0.7 (37 faces of 16 crystals), and five elements' mean surface energies within 21% of measurement; compounds' are untested."}, "notes": ["The surface stress is rough: in our test on one face of a metal, it went from 0.8 to 1.9 N/m with the mesh and the thickness.", "The cut breaks 17.6 Sn–Sn (3.14 to 3.53 Å), 17.6 V–Sn (2.78 to 2.84 Å), 7.0 V–V (2.74 Å), 7.0 Y–V (3.57 Å) and 3.5 Y–Sn (3.16 Å) bonds per nm², for the two new faces together.", "The slab is bare and stoichiometric. A learned potential (PET-OMat) chose its cut and starting positions, from which r²SCAN relaxed it. A reconstruction may have been missed, and no other thickness was tried.", "The values leave out spin–orbit coupling.", "The remaining notes are on the crystal's structure and ground state.", "r²SCAN puts grey tin, the reference for Sn, about 0.1 eV per atom too far below white tin, the metal (against the real difference in Mehl et al., arXiv:2010.07168). So a metal's formation energy can be about 0.1 eV too high for each Sn atom, as our fit to measured intermetallics also finds, with a wide scatter. That changes its energy above the hull only where elemental Sn is a competing phase."], "values": {"surface_energy_J_per_m2": 1.51, "work_function_eV": 4.41, "tensile_surface_stress_averaged_over_directions_N_per_m": 1.4, "outer_atoms_move_out_from_slab_middle_A": {"Sn": {"least": 0.0, "greatest": 0.19}}}, "structure": {"cell": {"a": 5.477, "c": 9.219}, "sites": [["Y", "1a", 0, 0, 0], ["V", "6i", 0.5, 0, 0.2486], ["Sn", "2c", "1/3", "2/3", 0], ["Sn", "2d", "1/3", "2/3", 0.5], ["Sn", "2e", 0, 0, 0.3296]], "relaxed_in": "r²SCAN", "starting_structure": "a calculated one from the Materials Project", "slab": {"atoms": 39, "thickness_A": 12.7, "surface_cell": {"a": 5.48, "b": 10.72, "gamma": 75.2}}}, "ground_state": {"method": "r²SCAN", "program": "dft", "energy_above_hull_meV_per_atom": 8, "magnetic_order": "none"}, "run_times": {"this_property": ["The learned potential PET-OMat, first guess at the structure, which DFT may not use (13 atoms): 11 s on 4 vCPUs (AMD EPYC).", "The learned potential PET-OMat, screening and relaxations of candidate slabs, 3 runs (at most 112 atoms): from 52 s (1 face) to 4.8 min (12 faces) on 16 vCPUs (AMD EPYC), summing to 6.9 min.", "r²SCAN relaxation in a fixed cell, 4 runs (cell with vacuum): from 19 s (26 atoms, 49 k-points, 4 steps) to 87 s (39 atoms, 28 k-points, 8 steps) on 16 vCPUs (AMD EPYC), summing to 4.3 min.", "r²SCAN single point, 8 runs: from 12 s (13 atoms, 800 k-points) to 86 s (39 atoms, 60 k-points, cell with vacuum) on 16 vCPUs (AMD EPYC), summing to 6.8 min.", "Together these used 4.8 vCPU-hours.", "These runs were for 4 cuts of its faces together."]}}